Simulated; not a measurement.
{"formula": "Ba5Ag2Bi", "space_group": "I4/mcm", "property": "plasma frequency and Fermi velocity", "method": {"name": "r²SCAN", "program": "The DFT code and BoltzTraP2 26.3.1", "known_error": "In our tests on 28 metals, its plasma frequencies missed the measured ones by 13% in the median and were mostly too high, most of all in the magnets Fe and FeSn, at 1.7 and 2.6 times the measured."}, "notes": ["BoltzTraP2 interpolated the bands from 394 irreducible k-points. The sums over the Fermi surface are at 300 K, without spin–orbit coupling, averaged over magnetic domains. The plasma frequency is Drude's, unscreened. All electrons are taken to have one mean free path λ, which isn't calculated. Correlations that make electrons heavier are left out.", "These are the figures of the magnetic order that is given, and can change much with that order.", "The remaining notes are on the crystal's structure and ground state.", "r²SCAN can give a metal moments that are too large, or that the real one lacks, and can choose the wrong order."], "caution": "The crystal's structure or ground state is in some doubt; see the notes after the results.", "values": {"plasma_frequency_eV": 1.41, "rms_fermi_velocity_1e5_m_per_s": 2.47, "resistivity_times_mean_free_path_1e-16_ohm_m2": 65.6, "lowest_plasma_frequency_eV": 1.05, "highest_plasma_frequency_eV": 1.56, "resistivity_times_mean_free_path_along_best_axis_1e-16_ohm_m2": 55.1, "resistivity_times_mean_free_path_along_worst_axis_1e-16_ohm_m2": 106, "spin_polarisation_of_current_percent": -7}, "structure": {"cell": {"a": 9.136, "c": 15.831}, "sites": [["Ba", "4c", 0, 0, 0], ["Ba", "16l", 0.166, 0.666, 0.1444], ["Ag", "8h", 0.3801, 0.8801, 0], ["Bi", "4a", 0, 0, 0.25]], "relaxed_in": "r²SCAN", "starting_structure": "a calculated one from the Alexandria database"}, "ground_state": {"method": "r²SCAN", "program": "dft", "energy_above_hull_meV_per_atom": 24, "magnetic_order": "ferromagnetic", "kind_of_order_is_decided_in_this_method": false}, "notes_on_the_results": {"notes": ["The plasma frequency is 1.56 eV in the ab plane and 1.05 along c, with a root mean square of 1.41.", "The resistivity times λ is 55.1 × 10⁻¹⁶ Ω m² in the ab plane and 106 along c, with a harmonic mean of 65.6.", "The mean plasma frequency is 0.96 eV for the majority spin and 1.03 eV for the minority spin, which add in squares. In these sums the two spins have 0.26 and 0.25 states per eV and atom, with root-mean-square velocities of 2.34 and 2.59 × 10⁵ m/s. With one relaxation time, the current's spin polarisation is 7%, in favour of the minority spin.", "The remaining notes are on the crystal's structure and ground state.", "The magnetic order is undecided, since a rougher run with opposed spins, which are slight within the atomic spheres, ended near or below parallel spins and wasn't followed up.", "A distortion to a lower symmetry strains the crystal by up to 0.7% and shifts atoms by up to 0.02 Å, which is averaged out in the structure that is given."]}, "run_times": {"this_property": ["r²SCAN single point with band energies, 7 runs (16 atoms, 128 k-points, spin-polarised): from 54 s (bands at 27 k-points) to 3.1 min (bands at 320 k-points) on 16 vCPUs (AMD EPYC), summing to 16 min.", "BoltzTraP2, band interpolation and Boltzmann transport, 4 runs (16 atoms): from 3 s (18 bands, 140 irreducible k-points) to 4 s (18 bands, 394 irreducible k-points) on 4 vCPUs (AMD EPYC), summing to 15 s.", "Together these used 4.2 vCPU-hours."]}}